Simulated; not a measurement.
{"formula": "AgCuIn2Se4", "space_group": "I-4", "property": "dielectric response", "method": {"name": "r²SCAN perturbation theory for the field, and r²SCAN+rVV10 finite displacements for the vibrations, at 0 K", "program": "dft", "known_error": "In our tests against measurements, in r²SCAN, electronic permittivities were typically 5% off (81 crystals)."}, "notes": ["The remaining notes are on the crystal's structure and ground state.", "r²SCAN+rVV10 puts Cu's and Ag's filled d levels too high, so such a compound's gap is typically 0.6 to 1.1 eV too narrow, and can close."], "caution": "Some of these results are doubtful; see the notes after them.", "structure": {"cell": {"a": 5.914, "c": 11.824}, "sites": [["Ag", "2a", 0, 0, 0], ["Cu", "2c", 0, 0.5, 0.25], ["In", "2b", 0, 0, 0.5], ["In", "2d", 0, 0.5, 0.75], ["Se", "8g", 0.234, 0.2628, 0.3678]], "relaxed_in": "r²SCAN+rVV10", "starting_structure": "a calculated one from the Materials Project"}, "values": {"static_permittivity": null, "electronic_permittivity": null, "ionic_permittivity": null, "refractive_index": null, "principal_refractive_indices": null, "birefringence": null, "reflectance_below_the_gap": null, "electronic_polarisability_Å3_per_formula_unit": null, "static_permittivity_tensor": null, "electronic_permittivity_tensor": null, "born_charges_e": null, "infrared_active_frequencies_cm-1": null, "permittivity_that_each_adds": null, "other_optical_frequencies_cm-1": null, "highest_polar_longitudinal_frequency_cm-1": null}, "ground_state": {"method": "r²SCAN+rVV10", "program": "dft", "energy_above_hull_meV_per_atom": 4, "magnetic_order": "none"}, "notes_on_the_results": {"notes": ["The numbers that follow are only as calculated, and are too unsure to count as results. In r²SCAN+rVV10 the least direct gap is only 0.11 eV, which is too small for us to rely on the response to a field. The response to a field didn't converge with the k-points. The DFT code puts the error of ε∞ at 12.", "Electronic permittivity ε∞, with the ions held: 10.62 in the plane of a and b and 10.89 along c, with a mean of 10.71. Well below the gap and above the vibrations, the mean gives a refractive index of 3.272, and the birefringence is 0.042, with the higher index for a field along c.", "Born charges in e, as means over directions: Ag +1.24, Cu +1.13, In1 +2.86 (principal values +2.63, +2.63 and +3.31), In2 +2.86, Se −2.02 (principal values −2.89, −1.74 and −1.44).", "Static permittivity, with the ions free and the cell held: 13.3 in the plane of a and b and 14.2 along c, with a mean of 13.6. Of the 2.88 that the ions add to the mean permittivity, 0.88 comes from the vibration at 200 cm⁻¹ (kinetic energy 56% Se and 40% In), 0.64 from that at 172 cm⁻¹ (57% Se, 26% Cu and 10% In) and 0.62 from that at 169 cm⁻¹ (51% Se, 31% Cu and 11% In). The lowest vibration that adds 0.1 or more is at 126 cm⁻¹ (33% Cu, 31% Ag, 20% In and 15% Se), and adds 0.11. The polar vibrations' mean frequency, weighted by what each adds and taken over inverse squares, is 180 cm⁻¹. That leaves out those under 126 cm⁻¹, which together add only 0.07.", "Optical vibrations at Γ, without the longitudinal shift, in cm⁻¹: 36* (×2), 51*, 66* (×2), 67*, 126* (×2), 141*, 162, 169*, 172* (×2), 172, 188, 200* (×2), 204*, 209* (×2), 216*. Those marked * are infrared-active. The lowest optical vibration's kinetic energy is 42% Ag, 30% Se, 16% Cu and 13% In, and the highest one's 65% Se and 33% In. With the field that a long polar wave brings, the highest frequency in any direction is 226 cm⁻¹."]}, "run_times": {"this_property": ["r²SCAN+rVV10 finite-difference Γ-point phonons with their ground state (8 atoms, 200 k-points): 4.0 min on 16 vCPUs (AMD EPYC).", "r²SCAN DFPT permittivity and Born charges with their ground state (8 atoms, 200 k-points, 800-point k-mesh for the field's response in a reduced basis): 5.8 min on 16 vCPUs (AMD EPYC).", "r²SCAN DFPT permittivity and Born charges with their ground state (8 atoms, 800 k-points, 2,560-point k-mesh for the field's response in a reduced basis): 17 min on 32 vCPUs (Intel Xeon).", "Together these used 12 vCPU-hours."]}}